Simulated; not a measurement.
{"formula": "HoIrSi", "space_group": "Pnma", "property": "optical response and colour of a metal", "method": {"name": "r²SCAN", "program": "our DFT code", "known_error": "In our tests on 21 metals, its reflectance near 633 nm missed the measured one by 4 percentage points in the median, but by 19 to 28 in copper, TiN and AuAl₂, and in an earlier test by 38 in VN."}, "notes": ["The spectrum is that of independent particles, without local fields or spin–orbit coupling. The free electrons' damping isn't calculated, but taken as 0.1 eV. The transitions between bands are smeared by 0.1 eV, and their lifetimes, which would smooth peaks and dips, are left out.", "A reflectance is a flat surface's at normal incidence, and the colour is that of its mirror reflection in daylight. They and ε are means over polarisations. The film is free-standing and has that mean ε, and the sunlight is AM1.5G. The sphere is far smaller than the wavelength, and a value for a range is a mean over photon energy.", "The 4f electrons of Ho are held in the core, so every transition from or to them is missing.", "The lowest plasmon is taken as the first energy at which ε₁ rises through zero with an ε₂ under 2, or under 5 if that zero is sharp. The strongest peak of energy loss can lie far higher. Over 8 eV ε₁ often grazes zero, so the plasmon can be many eV wide, and another zero could have counted. Its energy hasn't been tested against measurement.", "The remaining notes are on the crystal's structure and ground state.", "Ho is calculated as trivalent, with its 4f electrons held in the core, so their moment and levels are left out. Its PAW file is pslibrary's, regenerated with an added f projector that was set by agreement with VASP.", "The ground state's values with spin–orbit coupling are our DFT code's without it, plus the changes that VASP finds in r²SCAN, since our DFT code can't add it with our PAW files that hold 4f electrons in the core."], "structure": {"cell": {"a": 6.812, "b": 4.209, "c": 7.368}, "sites": [["Ho", "4c", 0.0003, 0.25, 0.1876], ["Ir", "4c", 0.1562, 0.25, 0.5667], ["Si", "4c", 0.2987, 0.25, 0.89]], "relaxed_in": "r²SCAN", "starting_structure": "a measured one from the Crystallography Open Database"}, "values": {"unscreened_plasma_energy_of_free_electrons_eV": 2.73, "least_unscreened_plasma_energy_over_polarisations_eV": 2.26, "polarisation_of_plasmon_and_onset": "along b", "lowest_plasmon_eV": 18.14, "interband_onset_eV": null, "reflectance_percent": {"450 nm": 41, "550 nm": 41, "633 nm": 41, "650 nm": 42}, "permittivity_at_633_nm": {"ε1": 6.3, "ε2": 13}, "interband_ε2": {"0.5 eV": 28, "0.75 eV": 21, "1 eV": 22, "1.25 eV": 22, "1.5 eV": 20, "2 eV": 12, "3 eV": 12, "5 eV": 9.1}, "colour_CIELAB": {"L*": 70, "a*": -1, "b*": -1, "C*": 1}, "sunlight_absorbed_by_an_opaque_piece_percent": 53, "daylight_through_a_10_nm_film_percent": 32, "width_of_hyperbolic_range_eV": 0.0, "absorption_of_a_small_sphere_in_water_um2_per_um3": {"400 to 700 nm": 12, "700 to 1350 nm": 5.5}, "mean_interband_ε2_from_800_to_2500_nm": 22}, "ground_state": {"method": "r²SCAN", "program": "our DFT code", "energy_above_hull_meV_per_atom": 0, "magnetic_order_without_4f_moments": "none"}, "notes_on_the_results": {"notes": ["The free electrons' plasma energy is 2.73 eV (2.3 along a, 3.2 along b and 2.7 along c). The plasmon is given for light polarised along b, where the crystal conducts best. That polarisation's ε₁ first rises through zero at 0.69 eV, but with an ε₂ of 22 that is too damped to count as a plasmon. The lowest zero that is sharp, or has little loss, is the plasmon at 18.14 eV.", "Up to 8 eV, the mean ε₂ of the transitions between bands has a local peak of 28 at 0.5 eV. For light polarised along b, the ε₂ of the transitions between bands is already over 1 at 0.3 eV, the lowest energy that is looked at, so no onset is given. A clear window, in which it stays under 1 just above the plasmon, is looked for only where the plasmon lies under 5 eV.", "At 633 nm, depending on the polarisation, it reflects 41% along a, 42% along b and 39% along c, a contrast of 3 points.", "The absorption of a small sphere of it in water has no strong, clear peak between 0.5 and 5 eV, but rises to 48 μm² per μm³ by 5 eV. The sphere's plasmon needs ε₁ near −3.5 and a small ε₂.", "From 6.94 eV to 7.97 eV, ε₁ is negative for one polarisation and positive for another, and that is the widest of several such stretches. But to count as hyperbolic it has to be larger in size than ε₂ in both, and no such range is 0.05 eV wide. Within that stretch it comes nearest at 7.24 eV, where ε is −0.72 + 7.2i along a, −0.04 + 7.5i along b and 0.87 + 7.3i along c."]}, "run_times": {"this_property": ["Our DFT code, r²SCAN single point with independent-particle optics (12 atoms, 300 k-points, 103 empty bands): 36 min on 4 vCPUs (AMD EPYC)."]}}